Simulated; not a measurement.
{"formula": "C9H7NOS2", "space_group": "P2_1/c", "property": "Bader charges", "method": {"name": "r²SCAN+rVV10, with Bader's analysis of the density", "program": "our DFT code", "known_error": "In our tests on over 100 crystals, our DFT code's and VASP's mean charges of an element differed by 0.01 e in the median, and by about 0.3 e at most, in perchlorates, where our DFT code's match a calculation with all the electrons."}, "notes": ["Sites are numbered by element in the order of the structure's list, and are given only where an element's atoms differ by 0.05 e or more.", "A Bader charge is not an oxidation state: in a salt it's usually smaller, and in an alloy it also counts how the atoms share the space.", "Our own script averages the atoms' charges, and gives any maximum of the density on a bond between two like atoms of a non-metal or metalloid to those atoms.", "The remaining notes are on the crystal's structure and ground state.", "In a crystal of molecules, the gap in r²SCAN+rVV10 was typically 35 to 45% narrower than by G₀W₀ in our tests."], "structure": {"cell": {"a": 12.719, "b": 5.537, "c": 12.427, "beta": 95.34}, "sites": [["C", "4e", 0.0705, 0.4307, 0.327], ["C", "4e", 0.0726, 0.2513, 0.4056], ["C", "4e", 0.1376, 0.0827, 0.7449], ["C", "4e", 0.142, 0.0576, 0.4029], ["C", "4e", 0.206, 0.2219, 0.2431], ["C", "4e", 0.209, 0.0416, 0.3209], ["C", "4e", 0.2458, 0.0097, 0.0802], ["C", "4e", 0.3224, 0.001, -0.0045], ["C", "4e", 0.3566, 0.164, 0.6393], ["H", "4e", 0.0157, 0.5803, 0.3285], ["H", "4e", 0.0197, 0.2367, 0.9688], ["H", "4e", 0.1367, 0.556, 0.1833], ["H", "4e", 0.1441, 0.5826, 0.964], ["H", "4e", 0.2625, 0.6098, 0.8158], ["H", "4e", 0.2809, 0.0199, 0.9151], ["H", "4e", 0.3638, 0.6722, 0.5005], ["O", "4e", 0.1712, 0.6241, 0.5845], ["N", "4e", 0.2703, 0.1937, 0.1551], ["S", "4e", 0.4035, 0.5606, 0.2156], ["S", "4e", 0.414, 0.2461, 0.0242]], "relaxed_in": "r²SCAN+rVV10", "starting_structure": "a measured one from the Crystallography Open Database"}, "values": {"mean_charges_e": {"C": 0.16, "H": 0.1, "O": -1.22, "N": -1.3, "S": 0.2}, "charges_of_unlike_sites_e": {"C1": -0.03, "C2": -0.04, "C3": -0.03, "C4": -0.05, "C5": 0.3, "C6": -0.02, "C7": 1.5, "C8": -0.15, "C9": -0.06, "H1": 0.08, "H2": 0.07, "H3": 0.12, "H4": 0.1, "H5": 0.08, "H6": 0.13, "H7": 0.11}, "mean_basin_volumes_Å3": {"C": 9.8, "H": 6.1, "O": 16.7, "N": 11.5, "S": 29.1}}, "ground_state": {"method": "r²SCAN+rVV10", "program": "our DFT code", "energy_above_hull_meV_per_atom": 211, "magnetic_order": "none"}, "notes_on_the_results": {"notes": ["The remaining notes are on the crystal's structure and ground state.", "Its volume ends 6% smaller than in the measured structure from which it began. The calculation leaves out thermal and zero-point expansion."]}, "run_times": {"this_property": ["Our DFT code, r²SCAN+rVV10 single point with Bader charges (80 atoms, 48 k-points): 65 s on 16 vCPUs (Intel Xeon)."]}}